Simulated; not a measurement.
{"formula": "CdMnSe2", "space_group": "P3m1", "property": "magnetic ground state among collinear orders", "method": {"name": "r²SCAN+rVV10", "program": "dft", "known_error": "On insulators without a U in our tests, it told rightly whether a magnet has a net moment or is an antiferromagnet in 124 of 135, missed measured ordered moments by 0.4 μB on average, and gave an order to 9 of 22 that really have none. Its competing phases and elements may have used any of our builds. Put on one zero, their energies agreed within 0.13 meV per atom in nine of ten, but about one magnetic run in fifty ended in another state."}, "notes": ["The moments are spins alone, and a site's is that within a sphere whose radius is about 0.4 of its atom's shortest bond.", "Without a U, the gap in r²SCAN+rVV10 of a compound with moments on an open d shell can be several times too narrow."], "caution": "Some of these results are doubtful; see the notes after them.", "structure": {"cell": {"a": 4.215, "c": 6.898}, "sites": [["Cd", "1a", 0, 0, 0], ["Mn", "1b", "1/3", "2/3", 0.4915], ["Se", "1a", 0, 0, 0.3829], ["Se", "1b", "1/3", "2/3", 0.8577]], "relaxed_in": "r²SCAN+rVV10", "starting_structure": "a calculated one from the Materials Project"}, "values": {"magnetic_order": "antiferromagnetic", "kind_of_order_is_decided_in_this_method": true, "net_moment_μB_per_formula_unit": 0.0, "site_moments_μB": {"Mn": [4.28, -4.28]}, "list_of_orders": [{"order": "the ground state's order (spins opposed in 2/3 of the Mn–Mn pairs at 4.24 Å, none at 6.89 Å and 1/3 at 7.35 Å)", "energy_meV_per_magnetic_atom": -65}, {"order": "spins opposed in 2/3 of the Mn–Mn pairs at 4.24 Å, all at 6.89 Å and 1/3 at 7.35 Å", "energy_meV_per_magnetic_atom": -63}, {"order": "spins opposed in 2/3 of the Mn–Mn pairs at 4.24 Å, none at 6.89 Å and 2/3 at 7.35 Å", "energy_meV_per_magnetic_atom": -63}, {"order": "spins opposed in 2/3 of the Mn–Mn pairs at 4.24 Å, all at 6.89 Å and 2/3 at 7.35 Å", "energy_meV_per_magnetic_atom": -62}, {"order": "parallel spins", "energy_meV_per_magnetic_atom": 0}]}, "ground_state": {"method": "r²SCAN+rVV10", "program": "dft", "energy_above_hull_meV_per_atom": 23}, "notes_on_the_results": {"notes": ["By their coarse meshes of k-points, the list's energies can be several meV off.", "Spins are opposed in 2/3 of the Mn–Mn pairs at 4.22 Å. The spins form (110) layers 2.1 Å apart, two up and two down.", "This is the lowest state found from six collinear starts. The list's distances and energies, per Mn, are from rougher runs with fewer k-points, on the structure relaxed from parallel spins. With the two compared states relaxed and with the full k-points, this state lies 68 meV per Mn below parallel spins. The list leaves out further states, from −7.3 up.", "By our own fit to the orders' energies, the Mn–Mn pairs at 4.24 Å favour opposed spins, yet this order has 1/3 of them parallel. So a non-collinear order, which this search leaves out, is likely to be lower.", "In its magnetic order, a distortion strains the crystal by up to 0.2%, which is averaged out in the structure that is given."]}}